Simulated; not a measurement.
{"formula": "C11H9ClN2", "space_group": "P-1", "property": "relaxed structure and formation energy", "method": {"name": "r²SCAN+rVV10", "program": "dft", "known_error": "On molecular and organic crystals with hydrogen in our tests, none with a Hubbard U, it put 14 formation energies 0.1 eV per atom below their measured enthalpies, and made volumes 5% too small, on average. Its competing phases and elements may have used any of our builds. Put on one zero, their energies agreed within 0.13 meV per atom in nine of ten, but about one magnetic run in fifty ended in another state."}, "notes": ["The hull is built from a list of measured and predicted phases of these elements, in the same method. Most of those were relaxed by a learned potential and then loosely by DFT, which in a few left the potential's cell as it was.", "The formation energy leaves out zero-point energy, which matters with so much hydrogen, and in our tests those of compounds rich in N–H bonds lay 0.06 to 0.19 eV per atom below their measured enthalpies.", "The cohesive energy is relative to free atoms, and not to free molecules.", "An organic compound can lie far above the hull and still keep, since its bonds change only over high barriers.", "The groups are judged by their atoms' distances, and leave out bonds to metals.", "A label such as C1 counts that element's sites, in the structure's order.", "The formation energy is relative to graphite, H₂ molecules, N₂ molecules and Cl₂ molecules.", "Our list of phases has no other structure of this formula, so none was compared.", "In a crystal of molecules, the gap in r²SCAN+rVV10 was typically 35 to 45% narrower than by G₀W₀ in our tests."], "values": {"formation_energy_eV_per_atom": -0.029, "energy_above_hull_meV_per_atom": 247, "cohesive_energy_eV_per_atom": 5.1, "band_gap_eV": 2.91, "gap_is_direct": false, "least_direct_gap_eV": 3.04, "density_g_per_cm3": 1.51, "volume_Å3_per_atom": 9.81, "magnetic_order": "none", "covalent_groups_of_non_metals_per_formula_unit": {"C11H9ClN2": 1}, "dimensions_of_bonding": 0, "is_polar": false, "nearest_neighbours_Å": {"H–N": 1.03, "C–H": 1.08, "C–N": 1.34, "C–C": 1.38, "C–Cl": 1.74}, "neighbours": {"C1, C2, C3, C6, C7, C8 and C10": "1 H at 1.08 to 1.09 Å and 2 C at 1.38 to 1.41 Å (C–C–C 117 to 121°)", "C4": "2 C at 1.38 and 1.39 Å (123° apart) and 1 Cl at 1.74 Å", "C5": "1 N at 1.39 Å and 2 C at 1.40 Å", "C9": "2 N at 1.35 and 1.37 Å and 1 C at 1.41 Å", "C11": "1 H at 1.09 Å, 1 N at 1.34 Å and 1 C at 1.38 Å (N–C–C 124°)", "H1, H2, H3, H4, H5, H7, H8 and H9": "1 C at 1.08 to 1.09 Å", "H6": "1 N at 1.03 Å, facing 1 N at 1.99 Å (N–H···N 168°)", "N1": "1 H at 1.03 Å and 2 C at 1.37 and 1.39 Å (C–N–C 128°)", "N2": "2 C at 1.34 and 1.35 Å (118° apart)", "Cl": "1 C at 1.74 Å"}, "lowest_mixture_of_other_formulas": [{"formula": "C", "share_of_atoms": 0.457}, {"formula": "NH4Cl", "space_group": "P-43m", "share_of_atoms": 0.261, "formation_energy_eV_per_atom": -0.706, "structure_is_from": "the Materials Project"}, {"formula": "NH3", "space_group": "P2_13", "share_of_atoms": 0.174, "formation_energy_eV_per_atom": -0.365, "structure_is_from": "the Materials Project"}, {"formula": "CH4", "space_group": "I-43m", "share_of_atoms": 0.109, "formation_energy_eV_per_atom": -0.258, "structure_is_from": "the Materials Project"}], "energy_above_that_mixture_meV_per_atom": 247}, "measured": ["Measured at 119 K: a = 3.895 Å, b = 10.780 Å, c = 12.455 Å, α = 64.93°, β = 88.00° and γ = 88.24° (Fairuz et al., Acta Crystallographica E, 2009; COD 2222171). The relaxed volume is 4.7% smaller. In the measured cell, the relaxed fractional coordinates put every atom but H within 0.07 Å of its measured place, and every H within 0.21 Å. A measured place of H is often rough, above all where it was found with X-rays, which hardly see H and put it too near the atom that it is bonded to.", "Measured: volume 10.29 Å³/atom (119 K, diffraction)."], "structure": {"cell": {"a": 3.775, "b": 10.66, "c": 12.387, "alpha": 64.93, "beta": 88.11, "gamma": 88.5}, "sites": [["C", "2i", -0.0001, 0.4261, 0.2344], ["C", "2i", 0.0039, 0.6644, 0.088], ["C", "2i", 0.0965, 0.5264, 0.1224], ["C", "2i", 0.1919, 0.5312, 0.6895], ["C", "2i", 0.19, 0.2944, 0.834], ["C", "2i", 0.2186, 0.1229, 0.6937], ["C", "2i", 0.2663, 0.0358, 0.6379], ["C", "2i", 0.2898, 0.3944, 0.721], ["C", "2i", 0.339, 0.0792, 0.8106], ["C", "2i", 0.4303, 0.9069, 0.6977], ["C", "2i", 0.4649, 0.1281, 0.1869], ["H", "2i", 0.0722, 0.3182, 0.2626], ["H", "2i", 0.0884, 0.7429, 0.0019], ["H", "2i", 0.0817, 0.2211, 0.6496], ["H", "2i", 0.171, 0.0681, 0.5482], ["H", "2i", 0.2522, 0.4964, 0.0618], ["H", "2i", 0.3465, 0.1062, 0.9644], ["H", "2i", 0.3408, 0.2283, 0.1354], ["H", "2i", 0.4549, 0.3679, 0.6605], ["H", "2i", 0.47, 0.8358, 0.6567], ["N", "2i", 0.2928, 0.1558, 0.8751], ["N", "2i", 0.495, 0.9544, 0.8692], ["Cl", "2i", 0.3293, 0.6556, 0.5504]], "relaxed_in": "r²SCAN+rVV10", "before_relaxation": {"source": "a measured one from the Crystallography Open Database", "space_group": "P-1", "cell": {"a": 3.895, "b": 10.78, "c": 12.455, "alpha": 64.93, "beta": 88, "gamma": 88.24}, "sites": [["C", "2i", 0.0038, 0.4315, 0.2336], ["C", "2i", 0.0045, 0.6685, 0.0891], ["C", "2i", 0.0995, 0.5324, 0.1223], ["C", "2i", 0.1878, 0.5275, 0.6909], ["C", "2i", 0.1912, 0.2924, 0.834], ["C", "2i", 0.2139, 0.1233, 0.694], ["C", "2i", 0.2599, 0.0376, 0.638], ["C", "2i", 0.2898, 0.3934, 0.7221], ["C", "2i", 0.3377, 0.0789, 0.8099], ["C", "2i", 0.4232, 0.9103, 0.6968], ["C", "2i", 0.4688, 0.1248, 0.1895], ["H", "2i", 0.0677, 0.3381, 0.2565], ["H", "2i", 0.0731, 0.7357, 0.0132], ["H", "2i", 0.1018, 0.2099, 0.6557], ["H", "2i", 0.1808, 0.0649, 0.5598], ["H", "2i", 0.2316, 0.5075, 0.0687], ["H", "2i", 0.346, 0.11, 0.95], ["H", "2i", 0.3597, 0.2118, 0.1492], ["H", "2i", 0.4253, 0.3694, 0.6686], ["H", "2i", 0.4587, 0.8499, 0.6596], ["N", "2i", 0.296, 0.155, 0.8747], ["N", "2i", 0.4919, 0.9561, 0.8681], ["Cl", "2i", 0.3224, 0.6529, 0.5528]]}}, "notes_on_the_results": {"notes": ["DFT reaches this structure both by itself and after a learned potential has taken the relaxation's first steps. No distortion of lower symmetry was looked for, except any that an order of spins or orbitals brings, so the crystal may be unstable against one.", "The strongest bonds, judged by their lengths, form separate C₁₁H₉N₂Cl groups, and the shortest contact between those is H–N at 1.99 Å. Between atoms other than H it is N–N at 3.00 Å.", "No moments survive from a start with parallel spins.", "The band gap is indirect, from the zone-boundary point k = (0, 0, 0.5) to the zone-boundary point k = (0.5, 0.5, 0.5). The least direct gap lies at the zone-boundary point k = (0, 0, 0.5). Here k is in the reciprocal axes of the conventional cell."]}, "run_times": {"relaxation_and_ground_state": ["The learned potential PET-MAD, first guess at the structure, which DFT may not use (46 atoms): 23 s on 4 vCPUs (Intel Xeon).", "r²SCAN+rVV10 single point, 2 runs (46 atoms, 20 k-points, spin-polarised): 10 to 12 s each on 16 vCPUs (AMD EPYC).", "r²SCAN+rVV10 relaxation, 5 runs (46 atoms): from 9 s (20 k-points, 2 steps) to 23 s (20 k-points, 13 steps) on 16 vCPUs, summing to 78 s.", "r²SCAN+rVV10 single point with band energies, 3 runs (46 atoms, 20 k-points): from 7 s (bands at 15 k-points) to 23 s (bands at 106 k-points) on 16 vCPUs (AMD EPYC), summing to 42 s.", "Together these used 39 vCPU-minutes."]}}